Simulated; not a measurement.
{"material": "amorphous Si₂Tm₂O₇ on 4H-SiC", "family": "amorphous insulators on GaN and silicon carbide", "design": {"channel": "4H-SiC", "host": "Si", "guest": "Tm", "share": 0.5, "nitrogen": 0}, "what": "one cell of amorphous Si₂Tm₂O₇", "formula": "Tm20O70Si20", "method": "Quenched from the melt with the learned potential PET-MAD, which also gave the vibrations, and relaxed with its cell in r²SCAN (our DFT code). The gap with vibrations is from one snapshot, so its difference from the gap at rest is noisy. A gap is at Γ. It passes over one filled level for every 20 anions, and up to as many empty ones that are spread over fewer than ten atoms. The optical permittivity is from r²SCAN in VASP.", "check_against_measurements": {"summary": "Barriers for holes were compared with 18 photoemission values from three groups, mostly of simple oxides on GaN. A change of insulator within one group's values was 0.63 eV off, against 1.03 eV for predicting no change, but among the metal oxides alone it was hardly better than predicting no change. Barriers for electrons failed the same check (1.6 eV off, no better than no change), and oxynitrides, the interface's own dipole and the other properties are unchecked.", "properties": {"barrier for holes": {"bar": "missed, with an error in a change of 0.63 eV, where 0.5 was allowed and predicting no change gives 1.03", "least_change_taken_as_resolved": "0.65 eV"}}, "failed": {"barrier for electrons": "an error in a change of 1.63 eV, against a bar of 0.50 and 1.60 for predicting no change"}}, "known_limit": "Against 12 measured cases on GaN and SiC, ten of this method's conduction edges were within about 0.8 eV, as often high as low. MgO's was about 3 eV too low, and that of an oxide of Al and Ti 1.5 eV too high. So a change in the barrier for electrons between insulators was no better than predicting none. Where our DFT code holds a lanthanide's 4f shell in the core, it uses pslibrary's PAW files with an added f projector. That projector was set by agreement with VASP, so a repeat in VASP isn't wholly independent.", "caveats": ["The learned potential treated Tm as Lu. DFT has Tm with its 4f shell in the core, so the edges leave out any 4f levels.", "By our own rule, a cell is partly crystallised if its cations' strongest Bragg peak is over half a perfect crystal's. Glassy ones have 0.15 to 0.4 of it, and some lie between.", "The hybrid's gaps of these glasses can miss those of real films by about 2 eV either way. Silica's is 9.9 eV against a measured 8.9 (Afanas'ev and Stesmans, 2000), and MgO's barriers on GaN are 2.3 eV for holes and 0.1 for electrons, against a measured 1.2 and 2.8 (Supardan and colleagues, 2019)."], "quench_ps": 14.4, "partly_crystallised": false, "density_g_cm3": 5.645, "optical_permittivity_zz": 2.931, "gap_ev": {"r2scan": 5.03, "hse06": 6.102, "dielectric_dependent_pbe0": 7.74, "dielectric_dependent_pbe0_with_vibrations": 7.373}, "cations": {"Si": {"anions_around": 4.0, "median_bond_angstrom": 1.626}, "Tm": {"anions_around": 7.0, "median_bond_angstrom": 2.296}}, "largest_force_left_ev_angstrom": 0.047, "structure_from_learned_potential": {"lattice_angstrom": [[11.412, 0.0, 0.0], [0.0, 11.412, 0.0], [0.0, 0.0, 11.412]], "sites_fractional": [["O", 0.4729, 0.013, 0.6269], ["O", 0.9741, 0.4522, 0.0584], ["O", 0.3057, 0.5718, 0.8866], ["O", 0.4015, 0.8445, 0.9933], ["O", 0.2729, 0.133, 0.6528], ["Si", 0.0805, 0.7432, 0.8394], ["O", 0.9562, 0.6757, 0.1668], ["O", 0.0628, 0.0635, 0.2644], ["O", 0.6315, 0.6102, 0.3512], ["Tm", 0.2236, 0.948, 0.0176], ["O", 0.8212, 0.0028, 0.8713], ["Si", 0.0849, 0.1831, 0.1955], ["O", 0.7387, 0.5866, 0.1604], ["O", 0.7254, 0.3596, 0.3153], ["Si", 0.0774, 0.2055, 0.9405], ["O", 0.1183, 0.4705, 0.7283], ["Si", 0.9103, 0.3276, 0.0717], ["Tm", 0.4856, 0.6244, 0.4747], ["Si", 0.8936, 0.9101, 0.4753], ["Tm", 0.1178, 0.9926, 0.4291], ["Si", 0.9809, 0.453, 0.6999], ["O", 0.3347, 0.373, 0.745], ["O", 0.9645, 0.8311, 0.8114], ["Si", 0.9022, 0.9041, 0.9233], ["O", 0.5534, 0.3872, 0.0408], ["O", 0.2798, 0.6731, 0.5173], ["O", 0.6866, 0.1378, 0.6649], ["O", 0.9521, 0.2472, 0.1848], ["O", 0.918, 0.5363, 0.5974], ["O", 0.0453, 0.6446, 0.9331], ["O", 0.1306, 0.1446, 0.0608], ["Si", 0.2004, 0.7707, 0.2659], ["O", 0.0121, 0.4791, 0.3212], ["O", 0.6901, 0.2824, 0.8688], ["O", 0.9245, 0.2752, 0.4321], ["O", 0.3949, 0.5059, 0.322], ["Tm", 0.724, 0.4953, 0.7332], ["Tm", 0.1945, 0.424, 0.3408], ["Tm", 0.7936, 0.1742, 0.3337], ["O", 0.0036, 0.8978, 0.5693], ["Tm", 0.1595, 0.4979, 0.9805], ["O", 0.2398, 0.8747, 0.3523], ["O", 0.2596, 0.9266, 0.5761], ["O", 0.9831, 0.3146, 0.653], ["O", 0.3462, 0.0747, 0.4308], ["Tm", 0.1831, 0.2815, 0.7213], ["O", 0.7691, 0.3421, 0.0786], ["Si", 0.6759, 0.3745, 0.9718], ["Tm", 0.416, 0.9437, 0.3201], ["O", 0.5737, 0.8976, 0.151], ["O", 0.3295, 0.7147, 0.2388], ["O", 0.8289, 0.0346, 0.4635], ["O", 0.5563, 0.7138, 0.8421], ["Tm", 0.4473, 0.8915, 0.811], ["Si", 0.4789, 0.9462, 0.0545], ["O", 0.8971, 0.4702, 0.8104], ["Tm", 0.9179, 0.7299, 0.6429], ["Tm", 0.8375, 0.4403, 0.4359], ["Si", 0.6427, 0.7353, 0.73], ["O", 0.0885, 0.1322, 0.8213], ["O", 0.1553, 0.3214, 0.9147], ["O", 0.2402, 0.5173, 0.1542], ["Tm", 0.2688, 0.5824, 0.6975], ["Tm", 0.6782, 0.1021, 0.8452], ["O", 0.605, 0.9553, 0.3602], ["Tm", 0.1632, 0.9854, 0.7412], ["O", 0.4445, 0.8165, 0.4747], ["O", 0.1797, 0.834, 0.8724], ["O", 0.5142, 0.2854, 0.6164], ["Tm", 0.9487, 0.8758, 0.1675], ["Si", 0.7431, 0.6625, 0.2803], ["O", 0.1002, 0.6954, 0.7077], ["O", 0.7522, 0.8019, 0.2562], ["Si", 0.9905, 0.6146, 0.2881], ["O", 0.3626, 0.7664, 0.6966], ["O", 0.1416, 0.8301, 0.1529], ["O", 0.9663, 0.8787, 0.3571], ["Si", 0.6794, 0.9253, 0.2432], ["Si", 0.6468, 0.2461, 0.5783], ["Tm", 0.6049, 0.4594, 0.2113], ["Si", 0.0306, 0.2608, 0.5244], ["Si", 0.36, 0.579, 0.2022], ["Si", 0.3525, 0.0543, 0.5703], ["O", 0.3799, 0.0081, 0.1399], ["O", 0.1143, 0.6748, 0.3295], ["O", 0.7759, 0.6863, 0.7616], ["O", 0.3022, 0.0096, 0.8531], ["Si", 0.4557, 0.3976, 0.6803], ["O", 0.8433, 0.8053, 0.0085], ["O", 0.5421, 0.4577, 0.7758], ["Tm", 0.6515, 0.9833, 0.5482], ["O", 0.0691, 0.1289, 0.5462], ["O", 0.415, 0.4972, 0.5865], ["O", 0.1756, 0.2732, 0.2499], ["O", 0.7249, 0.3682, 0.5833], ["Si", 0.3307, 0.7971, 0.5611], ["O", 0.6313, 0.8761, 0.7103], ["O", 0.6138, 0.6464, 0.6201], ["O", 0.0098, 0.9537, 0.003], ["O", 0.5457, 0.0133, 0.9473], ["Tm", 0.8632, 0.6093, 0.0024], ["O", 0.7776, 0.0199, 0.2089], ["O", 0.861, 0.6294, 0.3616], ["Tm", 0.4873, 0.5644, 0.9313], ["O", 0.9422, 0.2415, 0.9627], ["O", 0.4735, 0.584, 0.1206], ["O", 0.1462, 0.3429, 0.5032], ["O", 0.7046, 0.5103, 0.93], ["O", 0.647, 0.1776, 0.4544], ["O", 0.7947, 0.8228, 0.5282]]}, "structure_after_r2scan": {"lattice_angstrom": [[11.346, -0.112, 0.084], [-0.112, 11.393, -0.018], [0.084, -0.018, 11.517]], "sites_fractional": [["O", 0.4722, 0.0128, 0.6276], ["O", 0.9729, 0.4486, 0.0577], ["O", 0.3058, 0.5699, 0.884], ["O", 0.4018, 0.8453, 0.995], ["O", 0.269, 0.1285, 0.6537], ["Si", 0.0843, 0.7394, 0.8412], ["O", 0.9585, 0.6761, 0.1669], ["O", 0.0652, 0.0628, 0.2606], ["O", 0.6346, 0.6067, 0.3539], ["Tm", 0.2261, 0.95, 0.0183], ["O", 0.8261, 0.9975, 0.874], ["Si", 0.0827, 0.1838, 0.1923], ["O", 0.7403, 0.5831, 0.1632], ["O", 0.7206, 0.3586, 0.317], ["Si", 0.073, 0.2029, 0.9379], ["O", 0.1156, 0.4698, 0.725], ["Si", 0.9067, 0.3235, 0.0716], ["Tm", 0.4873, 0.6258, 0.4754], ["Si", 0.8965, 0.9133, 0.4781], ["Tm", 0.1226, 0.9997, 0.4284], ["Si", 0.9776, 0.4546, 0.6982], ["O", 0.3269, 0.3732, 0.7375], ["O", 0.9709, 0.83, 0.8145], ["Si", 0.9067, 0.9011, 0.9269], ["O", 0.5486, 0.3853, 0.0442], ["O", 0.2826, 0.67, 0.5181], ["O", 0.6892, 0.1383, 0.666], ["O", 0.948, 0.2438, 0.1835], ["O", 0.916, 0.539, 0.5985], ["O", 0.0451, 0.6395, 0.9316], ["O", 0.1287, 0.1484, 0.0579], ["Si", 0.2031, 0.7722, 0.2663], ["O", 0.0075, 0.478, 0.316], ["O", 0.6859, 0.2827, 0.8708], ["O", 0.9186, 0.2785, 0.4304], ["O", 0.3983, 0.5085, 0.316], ["Tm", 0.7217, 0.4972, 0.735], ["Tm", 0.1927, 0.4312, 0.3355], ["Tm", 0.7898, 0.1737, 0.3346], ["O", 0.0061, 0.9052, 0.5717], ["Tm", 0.1595, 0.4957, 0.9795], ["O", 0.2406, 0.8752, 0.3542], ["O", 0.2593, 0.9231, 0.5773], ["O", 0.9769, 0.3166, 0.6486], ["O", 0.3463, 0.073, 0.4337], ["Tm", 0.1743, 0.2774, 0.7155], ["O", 0.7648, 0.3404, 0.0792], ["Si", 0.6716, 0.3735, 0.9742], ["Tm", 0.4189, 0.9441, 0.3205], ["O", 0.5759, 0.8972, 0.1519], ["O", 0.3338, 0.7189, 0.2389], ["O", 0.8312, 0.0362, 0.4621], ["O", 0.554, 0.714, 0.8402], ["Tm", 0.4464, 0.8907, 0.813], ["Si", 0.482, 0.9455, 0.0566], ["O", 0.8934, 0.4699, 0.8092], ["Tm", 0.9213, 0.7334, 0.6449], ["Tm", 0.8322, 0.4435, 0.4354], ["Si", 0.6425, 0.7386, 0.7292], ["O", 0.0839, 0.1274, 0.8207], ["O", 0.1493, 0.3206, 0.9084], ["O", 0.2441, 0.5216, 0.1503], ["Tm", 0.2705, 0.5783, 0.6965], ["Tm", 0.6854, 0.1002, 0.8455], ["O", 0.6095, 0.9575, 0.3589], ["Tm", 0.1596, 0.9778, 0.7433], ["O", 0.4466, 0.8185, 0.4741], ["O", 0.1845, 0.8289, 0.878], ["O", 0.5112, 0.2798, 0.6211], ["Tm", 0.9519, 0.8784, 0.1717], ["Si", 0.7456, 0.661, 0.2808], ["O", 0.1043, 0.6969, 0.7085], ["O", 0.7532, 0.8006, 0.2563], ["Si", 0.9909, 0.6141, 0.2858], ["O", 0.3642, 0.7663, 0.6947], ["O", 0.145, 0.8313, 0.1557], ["O", 0.9703, 0.8799, 0.3609], ["Si", 0.6826, 0.9239, 0.2422], ["Si", 0.6453, 0.2446, 0.5819], ["Tm", 0.6003, 0.4561, 0.2142], ["Si", 0.0259, 0.2676, 0.5195], ["Si", 0.3643, 0.584, 0.1992], ["Si", 0.3521, 0.0527, 0.5723], ["O", 0.3836, 0.0086, 0.1414], ["O", 0.1175, 0.6714, 0.328], ["O", 0.7749, 0.6898, 0.7602], ["O", 0.3015, 0.008, 0.8529], ["Si", 0.4533, 0.3951, 0.6791], ["O", 0.8471, 0.8021, 0.0118], ["O", 0.5376, 0.4562, 0.7757], ["Tm", 0.652, 0.983, 0.5486], ["O", 0.0705, 0.1389, 0.5408], ["O", 0.4201, 0.4934, 0.5833], ["O", 0.172, 0.2772, 0.2466], ["O", 0.7213, 0.3697, 0.5848], ["Si", 0.3319, 0.7963, 0.5614], ["O", 0.6311, 0.88, 0.7129], ["O", 0.612, 0.6508, 0.62], ["O", 0.015, 0.9529, 0.0048], ["O", 0.5497, 0.0131, 0.9499], ["Tm", 0.8631, 0.6067, 0.0062], ["O", 0.7843, 0.0177, 0.2078], ["O", 0.8626, 0.6317, 0.3618], ["Tm", 0.4872, 0.5637, 0.9313], ["O", 0.9365, 0.2357, 0.9636], ["O", 0.4795, 0.5898, 0.1187], ["O", 0.1401, 0.3541, 0.4971], ["O", 0.7009, 0.5099, 0.9317], ["O", 0.6449, 0.1751, 0.4594], ["O", 0.7964, 0.8255, 0.5325]]}, "run_times": ["r²SCAN and HSE06 on the channel's crystal in our DFT code (8 atoms): 8 s on 16 vCPUs (Intel Xeon).", "melt, quench and vibrations of the glass with PET-MAD, 6 runs (110 atoms): 1,064 to 2,421 s each on 4 vCPUs (AMD EPYC, Intel Xeon).", "r²SCAN relaxation of the glass in our DFT code, 6 runs (110 atoms): 230 to 1,278 s each on 16 vCPUs (AMD EPYC, Intel Xeon).", "levels of the glass in our DFT code, once with HSE06 and twice with dielectric-dependent PBE0, 6 runs (110 atoms): 222 to 451 s each on 16 vCPUs (AMD EPYC, Intel Xeon).", "melt and quench of the insulator on the channel with PET-MAD, 10 runs (279 atoms): 735 to 2,079 s each on 16 vCPUs (AMD EPYC, Intel Xeon).", "r²SCAN relaxation of the stack in our DFT code, 10 runs (375 atoms): 223 to 399 s each on 16 vCPUs (AMD EPYC, Intel Xeon)."]}